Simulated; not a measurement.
{"formula": "Ag2Ga5", "space_group": "C2/m", "property": "optical response and colour of a metal", "method": {"name": "r²SCAN", "program": "dft", "known_error": "In our tests on 21 metals, its reflectance near 633 nm missed the measured one by 4 percentage points in the median, but by 19 to 28 in copper, TiN and AuAl₂, and in an earlier test by 38 in VN."}, "notes": ["The spectrum is that of independent particles, without local fields or spin–orbit coupling. The free electrons' damping isn't calculated, but taken as 0.1 eV. The transitions between bands are smeared by 0.1 eV, and their lifetimes, which would smooth peaks and dips, are left out.", "A reflectance is a flat surface's at normal incidence, and the colour is that of its mirror reflection in daylight. They and ε are means over polarisations. The film is free-standing and has that mean ε, and the sunlight is AM1.5G. The sphere is far smaller than the wavelength, and a value for a range is a mean over photon energy.", "r²SCAN puts the filled d bands of Ag too high, so any transitions from them begin too low, in a true metal by some tenths of an eV.", "The lowest plasmon is taken as the first energy at which ε₁ rises through zero with an ε₂ under 2, or under 5 if that zero is sharp. The strongest peak of energy loss can lie far higher. Over 8 eV ε₁ often grazes zero, so the plasmon can be many eV wide, and another zero could have counted. Its energy hasn't been tested against measurement."], "structure": {"cell": {"a": 8.748, "b": 3.946, "c": 7.192, "beta": 86.58}, "sites": [["Ag", "4i", 0.4358, 0, 0.3], ["Ga", "2a", 0, 0, 0], ["Ga", "4i", 0.1444, 0, 0.4244], ["Ga", "4i", 0.2843, 0, 0.8625]], "relaxed_in": "r²SCAN", "starting_structure": "a calculated one from the Alexandria database"}, "values": {"unscreened_plasma_energy_of_free_electrons_eV": 7.75, "least_unscreened_plasma_energy_over_polarisations_eV": 7.38, "polarisation_of_plasmon_and_onset": "none, as they are those of the mean ε", "lowest_plasmon_eV": 13.08, "interband_onset_eV": null, "reflectance_percent": {"450 nm": 77, "550 nm": 79, "633 nm": 79, "650 nm": 80}, "permittivity_at_633_nm": {"ε1": -30, "ε2": 28}, "interband_ε2": {"0.5 eV": 115, "0.75 eV": 75, "1 eV": 57, "1.25 eV": 51, "1.5 eV": 42, "2 eV": 26, "3 eV": 12, "5 eV": 2.8}, "plasmonic_quality_−ε1/ε2_at_633_nm": 1.0, "colour_CIELAB": {"L*": 91, "a*": 1, "b*": 1, "C*": 1}, "sunlight_absorbed_by_an_opaque_piece_percent": 19, "daylight_through_a_10_nm_film_percent": 13, "width_of_hyperbolic_range_eV": 0.0, "absorption_of_a_small_sphere_in_water_um2_per_um3": {"400 to 700 nm": 7.2, "700 to 1350 nm": 1.9}, "mean_interband_ε2_from_800_to_2500_nm": 63}, "ground_state": {"method": "r²SCAN", "program": "dft", "energy_above_hull_meV_per_atom": 114, "magnetic_order": "none"}, "notes_on_the_results": {"notes": ["The free electrons' plasma energy is 7.75 eV (8.1 along b, 7.8 at 14° from c and 7.4 at 18° from a). With the transitions between bands, the lowest plasmon lies at 13.08 eV, where the mean ε₁ rises through zero and ε₂, with the free electrons' part, is 0.60.", "The mean ε₂ of the transitions between bands is already over 1 at 0.3 eV, the lowest energy that is looked at, so no onset is given. A clear window, in which it stays under 1 just above the plasmon, is looked for only where the plasmon lies under 5 eV.", "At 633 nm, depending on the polarisation, the reflectance runs from 78 to 81%, a contrast of 3 points.", "The absorption of a small sphere of it in water has no strong, clear peak between 0.5 and 5 eV, but rises to 109 μm² per μm³ by 5 eV. The sphere's plasmon needs ε₁ near −3.5 and a small ε₂."]}, "run_times": {"this_property": ["r²SCAN single point with independent-particle optics (7 atoms, 480 k-points, 240-point k-mesh for the optics, 90 bands, k·p interpolation between the k-points): 99 s on 4 vCPUs (AMD EPYC)."]}}